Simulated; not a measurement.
{"formula": "C15H20Cl2SiZr", "space_group": "P-1", "property": "relaxed structure and formation energy", "method": {"name": "r²SCAN+rVV10", "program": "dft", "known_error": "On molecular and organic crystals with hydrogen in our tests, none with a Hubbard U, it put 14 formation energies 0.1 eV per atom below their measured enthalpies, and made volumes 5% too small, on average. Its competing phases and elements may have used any of our builds. Put on one zero, their energies agreed within 0.13 meV per atom in nine of ten, but about one magnetic run in fifty ended in another state."}, "notes": ["The hull is built from a list of measured and predicted phases of these elements, in the same method. Most of those were relaxed by a learned potential and then loosely by DFT, which in a few left the potential's cell as it was.", "In our tests the cohesive energies of 22 transition metals missed by 0.4 eV per atom on average, and a compound carries its elements' errors in proportion.", "The formation energy leaves out zero-point energy, which matters with so much hydrogen.", "The cohesive energy is relative to free atoms, and not to free molecules.", "An organic compound can lie far above the hull and still keep, since its bonds change only over high barriers.", "The groups are judged by their atoms' distances, and leave out bonds to metals.", "A label such as C1 counts that element's sites, in the structure's order.", "Our list of phases has no other structure of this formula, so none was compared.", "In a crystal of molecules, the gap in r²SCAN+rVV10 was typically 35 to 45% narrower than by G₀W₀ in our tests."], "values": {"formation_energy_eV_per_atom": -0.261, "energy_above_hull_meV_per_atom": 93, "cohesive_energy_eV_per_atom": 4.77, "band_gap_eV": 3.07, "gap_is_direct": false, "least_direct_gap_eV": 3.12, "density_g_per_cm3": 1.6, "volume_Å3_per_atom": 10.4, "magnetic_order": "none", "covalent_groups_of_non_metals_per_formula_unit": {"C15H20Si": 1}, "dimensions_of_bonding": 0, "is_polar": false, "nearest_neighbours_Å": {"C–H": 1.08, "C–C": 1.41, "Si–C": 1.86, "Zr–Cl": 2.43}, "neighbours": {"Zr": "2 Cl at 2.43 and 2.44 Å and 10 C at 2.47 to 2.61 Å", "Si": "4 C (2 at 1.86 and 2 at 1.87 Å) [SiC₄ tetrahedron, angles 94 to 115°]", "C1, C3, C4, C6, C8, C13 and C15": "1 H at 1.08 Å, 2 C at 1.41 to 1.43 Å (C–C–C 108 to 110°) and 1 Zr at 2.47 to 2.57 Å", "C2 and C11": "2 C at 1.42 to 1.43 Å (106° apart), 1 Si at 1.87 Å and 1 Zr at 2.47 to 2.49 Å", "C5 and C12": "3 H at 1.09 Å and 1 C at 1.52 to 1.53 Å", "C7 and C10": "3 H at 1.09 Å and 1 Si at 1.86 Å", "C9": "1 H at 1.10 Å and 3 C (1 at 1.50, 1 at 1.52 and 1 at 1.53 Å)", "C14": "3 C (1 at 1.41, 1 at 1.42 and 1 at 1.50 Å) and 1 Zr at 2.61 Å", "H1, H2, H3, H4, H5, H6, H7, H8, H9, H10, H11, H12, H13, H14, H15, H16, H17, H18, H19 and H20": "1 C at 1.08 to 1.10 Å", "Cl1 and Cl2": "1 Zr at 2.43 to 2.44 Å"}, "shortest_distances_of_other_pairs_Å": {"Zr–Si": 3.33}, "lowest_mixture_of_other_formulas": [{"formula": "CH4", "space_group": "I-43m", "share_of_atoms": 0.641, "formation_energy_eV_per_atom": -0.258, "structure_is_from": "the Materials Project"}, {"formula": "C", "share_of_atoms": 0.224}, {"formula": "Zr6CCl14", "space_group": "Cmce", "share_of_atoms": 0.067, "formation_energy_eV_per_atom": -2.137, "structure_is_from": "the Materials Project"}, {"formula": "SiC", "space_group": "P6_3mc", "share_of_atoms": 0.051, "formation_energy_eV_per_atom": -0.324, "structure_is_from": "the Materials Project"}, {"formula": "Zr2CCl2", "space_group": "P-3m1", "share_of_atoms": 0.016, "formation_energy_eV_per_atom": -1.791, "structure_is_by_analogy": true}], "energy_above_that_mixture_meV_per_atom": 93}, "structure": {"cell": {"a": 7.726, "b": 9.766, "c": 12.232, "alpha": 73.42, "beta": 77.12, "gamma": 67.69}, "sites": [["Zr", "2i", 0.1575, 0.0292, 0.2489], ["Si", "2i", 0.251, 0.3336, 0.2536], ["C", "2i", 0.0056, 0.2853, 0.1289], ["C", "2i", 0.0327, 0.3086, 0.2328], ["C", "2i", 0.089, 0.7534, 0.6781], ["C", "2i", 0.1339, 0.7846, 0.8467], ["C", "2i", 0.1592, 0.2818, 0.8116], ["C", "2i", 0.1928, 0.8075, 0.7275], ["C", "2i", 0.2243, 0.4108, 0.381], ["C", "2i", 0.3563, 0.0193, 0.3858], ["C", "2i", 0.3703, 0.2456, 0.8116], ["C", "2i", 0.3512, 0.4348, 0.1161], ["C", "2i", 0.389, 0.1257, 0.2828], ["C", "2i", 0.4254, 0.3868, 0.7575], ["C", "2i", 0.4373, 0.8713, 0.364], ["C", "2i", 0.4814, 0.1179, 0.7522], ["C", "2i", 0.4849, 0.0391, 0.1978], ["H", "2i", 0.077, 0.3754, 0.8542], ["H", "2i", 0.0988, 0.7596, 0.5873], ["H", "2i", 0.0819, 0.3129, 0.0448], ["H", "2i", 0.1258, 0.3167, 0.7234], ["H", "2i", 0.1806, 0.8189, 0.9083], ["H", "2i", 0.1151, 0.1838, 0.8553], ["H", "2i", 0.1401, 0.5313, 0.3682], ["H", "2i", 0.1587, 0.3494, 0.4577], ["H", "2i", 0.2946, 0.862, 0.6817], ["H", "2i", 0.2726, 0.5567, 0.0988], ["H", "2i", 0.2802, 0.0472, 0.4667], ["H", "2i", 0.3637, 0.3981, 0.3975], ["H", "2i", 0.346, 0.4754, 0.8052], ["H", "2i", 0.3918, 0.4333, 0.6691], ["H", "2i", 0.3495, 0.3917, 0.0432], ["H", "2i", 0.3998, 0.2055, 0.9012], ["H", "2i", 0.4335, 0.7679, 0.4256], ["H", "2i", 0.4241, 0.6379, 0.2436], ["H", "2i", 0.4733, 0.9161, 0.8918], ["H", "2i", 0.4976, 0.4199, 0.1188], ["Cl", "2i", 0.0261, 0.8422, 0.3806], ["Cl", "2i", 0.2184, 0.9311, 0.077]], "relaxed_in": "r²SCAN+rVV10", "before_relaxation": {"source": "a measured one from the Crystallography Open Database", "space_group": "P-1", "cell": {"a": 7.946, "b": 9.841, "c": 12.337, "alpha": 73.36, "beta": 77.47, "gamma": 68.24}, "sites": [["Zr", "2i", 0.178, 0.018, 0.249], ["Si", "2i", 0.2583, 0.3251, 0.2547], ["C", "2i", 0.04, 0.2666, 0.1225], ["C", "2i", 0.0548, 0.2951, 0.2256], ["C", "2i", 0.0685, 0.7656, 0.6905], ["C", "2i", 0.0925, 0.8041, 0.8576], ["C", "2i", 0.1596, 0.2719, 0.8052], ["C", "2i", 0.1595, 0.8233, 0.7425], ["C", "2i", 0.2134, 0.4044, 0.3811], ["C", "2i", 0.3589, 0.017, 0.3887], ["C", "2i", 0.3607, 0.2502, 0.799], ["C", "2i", 0.3628, 0.4274, 0.1234], ["C", "2i", 0.394, 0.1208, 0.2872], ["C", "2i", 0.4019, 0.3943, 0.7384], ["C", "2i", 0.4409, 0.8697, 0.37], ["C", "2i", 0.4753, 0.1214, 0.7431], ["C", "2i", 0.4922, 0.0322, 0.2057], ["H", "2i", 0.0858, 0.3531, 0.844], ["H", "2i", 0.0864, 0.7669, 0.6116], ["H", "2i", 0.1088, 0.2912, 0.051], ["H", "2i", 0.1271, 0.298, 0.7279], ["H", "2i", 0.1295, 0.8334, 0.9132], ["H", "2i", 0.1362, 0.1787, 0.8478], ["H", "2i", 0.1428, 0.5117, 0.3621], ["H", "2i", 0.144, 0.3523, 0.4436], ["H", "2i", 0.2508, 0.8677, 0.7055], ["H", "2i", 0.2835, 0.5324, 0.1049], ["H", "2i", 0.2914, 0.0423, 0.4579], ["H", "2i", 0.3297, 0.3913, 0.4046], ["H", "2i", 0.3313, 0.4728, 0.7804], ["H", "2i", 0.3683, 0.4266, 0.6609], ["H", "2i", 0.3778, 0.3805, 0.0603], ["H", "2i", 0.3906, 0.2223, 0.8789], ["H", "2i", 0.4394, 0.7798, 0.4249], ["H", "2i", 0.4675, 0.6236, 0.2651], ["H", "2i", 0.4699, 0.9289, 0.8718], ["H", "2i", 0.4825, 0.4236, 0.1357], ["Cl", "2i", 0.0465, 0.8392, 0.3858], ["Cl", "2i", 0.2464, 0.9076, 0.0849]]}}, "measured": ["Measured at 198 K: a = 7.946 Å, b = 9.841 Å, c = 12.337 Å, α = 73.36°, β = 77.47° and γ = 68.24° (Journal of the American Chemical Society, 2004; COD 4112249). The relaxed volume is 4.7% smaller. In the measured cell, the relaxed fractional coordinates put the farthest atom 0.44 Å from its measured place."], "notes_on_the_results": {"notes": ["DFT reaches this structure both by itself and after a learned potential has taken the relaxation's first steps. No distortion of lower symmetry was looked for, except any that an order of spins or orbitals brings, so the crystal may be unstable against one.", "Through its 10 C and 2 Cl, Zr shares an edge with 1 Si. Through its 4 C, Si shares an edge with 1 Zr.", "The strongest bonds, judged by their lengths, form separate ZrSiC₁₅H₂₀Cl₂ groups, and the shortest contact between those is H–H at 2.24 Å. Between atoms other than H it is C–C at 3.50 Å.", "The formation energy is relative to ω-Zr (lower in r²SCAN+rVV10 than its usual form), diamond Si, graphite, H₂ molecules and Cl₂ molecules.", "No moments survive from a start with parallel spins.", "The band gap is indirect, from the zone-boundary point k = (0.5, 0, 0.5) to Γ. The least direct gap lies at a point near k = (−0.3, 0.07, 0.25). Here k is in the reciprocal axes of the conventional cell."]}, "run_times": {"relaxation_and_ground_state": ["The learned potential PET-MAD, first guess at the structure, which DFT may not use (78 atoms): 51 s on 4 vCPUs (AMD EPYC).", "r²SCAN+rVV10 single point, 2 runs (78 atoms, 12 k-points, spin-polarised): 13 to 21 s each on 16 vCPUs.", "r²SCAN+rVV10 relaxation, 4 runs (78 atoms): from 20 s (60 k-points, 2 steps) to 34 s (12 k-points, 11 steps) on 16 vCPUs (AMD EPYC), summing to 1.8 min.", "r²SCAN+rVV10 single point with band energies, 2 runs (78 atoms, 12 k-points): 17 s (bands at 44 k-points) and 20 s (bands at 65 k-points) on 16 vCPUs (AMD EPYC).", "Together these used 51 vCPU-minutes."]}}